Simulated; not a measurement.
{"formula": "CsHg2VBr8", "space_group": "P-1", "property": "relaxed structure and formation energy", "method": {"name": "r²SCAN+rVV10", "program": "dft"}, "notes": ["A learned potential took the relaxation's first steps, and DFT finished it. No distortion of lower symmetry was looked for, except any that an order of spins or orbitals brings, so the crystal may be unstable against one.", "The values with spin–orbit coupling rest on a further run, with no atom moved and the spins started along c. All the others leave it out.", "The hull is built from a list of measured and predicted phases of these elements, in the same method. Most of those were relaxed by a learned potential and then loosely by DFT, which in a few left the potential's cell as it was.", "In our tests the cohesive energies of 22 transition metals missed by 0.4 eV per atom on average, and a compound carries its elements' errors in proportion.", "A label such as Br1 counts that element's sites, in the structure's order.", "Our list of phases has no other structure of this formula, so none was compared.", "Its gap is called direct or indirect in the zone of the magnetic cell, which is twice as large as the crystal's primitive cell and folds its bands.", "Without a U, the gap in r²SCAN+rVV10 of a compound with moments on an open d shell can be several times too narrow.", "r²SCAN+rVV10 can choose the wrong magnetic order, or give one to a crystal that really has none."], "caution": "Some of these results are doubtful; see the notes after them.", "structure": {"cell": {"a": 6.653, "b": 7.109, "c": 8.698, "alpha": 75.39, "beta": 81.51, "gamma": 86.65}, "sites": [["Cs", "1a", 0, 0, 0], ["Hg", "2i", 0.5039, 0.5326, 0.2278], ["V", "1g", 0, 0.5, 0.5], ["Br", "2i", 0.072, 0.5355, 0.773], ["Br", "2i", 0.1896, 0.8016, 0.3675], ["Br", "2i", 0.3271, 0.2872, 0.4767], ["Br", "2i", 0.5272, 0.7726, 0.9511]], "relaxed_in": "r²SCAN+rVV10", "before_relaxation": {"source": "a calculated one from the Alexandria database", "space_group": "P-1", "cell": {"a": 6.807, "b": 7.713, "c": 9.331, "alpha": 71.87, "beta": 83.48, "gamma": 89.03}, "sites": [["Cs", "1a", 0, 0, 0], ["Hg", "2i", 0.4739, 0.5261, 0.2181], ["V", "1g", 0, 0.5, 0.5], ["Br", "2i", 0.1175, 0.495, 0.7544], ["Br", "2i", 0.2151, 0.7741, 0.3631], ["Br", "2i", 0.2812, 0.2875, 0.4533], ["Br", "2i", 0.497, 0.7683, 0.9502]]}}, "values": {"formation_energy_eV_per_atom": -0.986, "energy_above_hull_meV_per_atom": 45, "cohesive_energy_eV_per_atom": 2.57, "band_gap_eV": 0.92, "gap_is_direct": false, "least_direct_gap_eV": 0.94, "density_g_per_cm3": 5.16, "volume_Å3_per_atom": 32.8, "magnetic_order": "antiferromagnetic", "kind_of_order_is_decided_in_this_method": true, "net_moment_μB_per_formula_unit": 0.0, "formation_energy_with_spin_orbit_eV_per_atom": -0.981, "band_gap_with_spin_orbit_eV": 0.92, "dimensions_of_bonding": 3, "is_polar": false, "nearest_neighbours_Å": {"V–Br": 2.48, "Hg–Br": 2.56, "Cs–Br": 3.54}, "neighbours": {"Cs": "10 Br at 3.54 to 4.23 Å [2 more Br at 4.75 Å]", "Hg": "5 Br at 2.56 to 3.08 Å [1 more Br at 3.49 Å]", "V": "6 Br (2 at 2.48, 2 at 2.57 and 2 at 2.59 Å) [VBr₆ octahedron]", "Br1": "1 V at 2.57 Å, 1 Hg at 2.83 Å (V–Br–Hg 105°) and 2 Cs at 3.84 and 4.23 Å", "Br2": "1 V at 2.48 Å, 1 Hg at 3.08 Å (V–Br–Hg 85°) and 1 Cs at 3.54 Å", "Br3": "1 Hg at 2.59 Å and 1 V at 2.59 Å (Hg–Br–V 94°)", "Br4": "2 Hg at 2.56 and 3.00 Å (95° apart) and 2 Cs at 3.75 and 3.79 Å"}, "shortest_distances_of_other_pairs_Å": {"Hg–V": 3.79}, "lowest_mixture_of_other_formulas": [{"formula": "HgBr2", "space_group": "Cmc2_1", "share_of_atoms": 0.5, "formation_energy_eV_per_atom": -0.542, "structure_is_from": "the Materials Project"}, {"formula": "Cs3V2Br9", "space_group": "P6_3/mmc", "share_of_atoms": 0.389, "formation_energy_eV_per_atom": -1.621, "structure_is_by_analogy": true}, {"formula": "VBr3", "space_group": "R-3", "share_of_atoms": 0.111, "formation_energy_eV_per_atom": -1.164, "structure_is_by_analogy": true}], "energy_above_that_mixture_meV_per_atom": 45}, "notes_on_the_results": {"notes": ["The crystal's relaxation moved far from the starting structure.", "Through its 5 Br, Hg shares edges with 1 Hg and 1 V, and a corner with 1 V. Through its 6 Br, V shares edges with 2 Hg, and corners with 2 Hg. That count leaves out Cs.", "The crystal's strongest bonds, judged by their lengths, formed layers before its relaxation, and now form a three-dimensional network. A bond that joins them, Cs–Br, has shortened from 5.11 to 4.23 Å.", "The formation energy is relative to bcc Cs, solid Hg, bcc V and solid Br₂."], "on_the_method": {"known_error": "On compounds with a large volume per atom in our tests, it missed measured formation enthalpies by 0.06 eV per atom and volumes by 1.7% on average. Its competing phases and elements may have used any of our builds. Put on one zero, their energies agreed within 0.13 meV per atom in nine of ten, but about one magnetic run in fifty ended in another state."}}, "run_times": {"relaxation_and_ground_state": ["The learned potential PET-OMat, first guess at the structure, which DFT may not use (12 atoms): 9 s on 4 vCPUs (AMD EPYC).", "r²SCAN+rVV10 single point, 20 runs: from 7 s (24 atoms, 24 k-points, spin-polarised, light settings) to 42 s (12 atoms, 128 k-points, spin-polarised) on 16 vCPUs, summing to 7.0 min.", "r²SCAN+rVV10 relaxation, 5 runs (spin-polarised): from 25 s (12 atoms, 48 k-points, 2 steps) to 71 s (24 atoms, 60 k-points, 2 steps) on 16 vCPUs (Intel Xeon), summing to 4.7 min.", "r²SCAN+rVV10 single point with band energies, 4 runs (24 atoms, spin-polarised): from 28 s (18 k-points, bands at 12 k-points) to 3.4 min (60 k-points, bands at 114 k-points) on 16 vCPUs, summing to 6.8 min.", "r²SCAN+rVV10+SOC single point with band energies (24 atoms, 18 k-points, bands at 12 k-points): 2.2 min on 16 vCPUs (Intel Xeon).", "Together these used 5.6 vCPU-hours."]}}